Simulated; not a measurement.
{"formula": "Ba5TeS4", "space_group": "C2/m", "property": "phonon spectrum", "method": {"name": "harmonic phonons by finite displacements in r²SCAN+rVV10", "program": "The DFT code for the forces and phonopy 4.13 for the interpolation, with our own scripts for the force constants and sums", "known_error": "In our tests of r²SCAN on insulators without moments, the highest optical frequency at Γ, without any longitudinal shift, was typically 1.3% from the measured one (91 crystals) and the entropy at 298 K 1.2% (62), with nine in ten within about 6 and 4%, but one soft polar mode was 30% too low."}, "notes": ["The force constants are from frozen waves at 6 distinct wavevectors, on a superlattice that is at least 9 Å across.", "The LO–TO splitting is from Born charges and ε∞ found by perturbation theory with r²SCAN.", "The optical frequencies at Γ are without the shift of the longitudinal modes.", "On a superlattice under 10 Å across the displacements may be off by 5% or more, since it has few of the long waves on which they rest.", "The sums over the modes are given whether or not the crystal survives to each temperature, and leave out anharmonicity and thermal expansion.", "An instability between the calculated wavevectors could be missed, as could a weak one to a uniform strain.", "The Debye temperature is that of a Debye spectrum with the same mean frequency, and can lie far from the usual one, which rests on the sound waves.", "The dispersion's lines are in the reciprocal axes of the conventional cell, and run from Γ up to the wave that doubles the primitive cell. A point with * is interpolated, which is least sure for the lowest branches, and can make a real mode imaginary. At ζ = 0 the longitudinal modes have their shift for that direction. On a superlattice under 10 Å across, a low mode with * can be off by half or more, as one was in our test of HfVGe.", "Wavevectors q are in the reciprocal axes of the conventional cell.", "The values leave out spin–orbit coupling.", "The remaining notes are on the crystal's structure and ground state.", "The gap in r²SCAN+rVV10 is typically 20 to 30% too narrow, by our tests.", "With spin–orbit coupling a gap in r²SCAN+rVV10 is usually too narrow, so it needn't be nearer the real one than the gap without."], "structure": {"cell": {"a": 15.266, "b": 4.602, "c": 11.308, "beta": 119.46}, "sites": [["Ba", "2a", 0, 0, 0], ["Ba", "4i", 0.2048, 0, 0.8124], ["Ba", "4i", 0.3913, 0, 0.6101], ["Te", "2c", 0, 0, 0.5], ["S", "4i", 0.2019, 0, 0.2937], ["S", "4i", 0.4029, 0, 0.0996]], "relaxed_in": "r²SCAN+rVV10", "starting_structure": "a calculated one from the Alexandria database"}, "values": {"has_imaginary_modes": false, "highest_frequency_cm-1": 242, "optical_frequencies_at_gamma_cm-1": [55, 60, 62, 70, 70, 71, 80, 82, 94, 104, 109, 110, 117, 121, 129, 142, 144, 150, 154, 155, 168, 168, 168, 187, 197, 204, 215], "highest_longitudinal_frequency_at_gamma_cm-1": 242, "frequencies_at_zone_boundary_cm-1": {"q = (0, 0, 1/2)": [34, 35, 36, 40, 64, 64, 65, 70, 75, 79, 83, 90, 93, 104, 104, 123, 129, 130, 145, 149, 154, 161, 163, 168, 168, 170, 195, 211, 215, 239], "q = (1, 0, 1/2)": [42, 44, 50, 52, 54, 57, 59, 64, 73, 76, 80, 85, 91, 105, 111, 121, 127, 128, 145, 148, 152, 155, 164, 168, 168, 169, 196, 204, 219, 238], "q = (1, 0, 0)": [49, 49, 50, 56, 58, 60, 61, 65, 65, 73, 84, 89, 96, 102, 106, 110, 125, 128, 148, 149, 152, 152, 161, 167, 167, 169, 198, 218, 223, 231], "q = (1/2, 1/2, 0)": [54, 55, 64, 66, 68, 71, 76, 76, 82, 90, 90, 100, 108, 108, 117, 118, 123, 126, 146, 150, 157, 158, 163, 169, 171, 171, 183, 197, 203, 216], "q = (1/2, 1/2, 1/2)": [57, 60, 64, 68, 70, 72, 75, 77, 83, 83, 91, 97, 97, 110, 117, 122, 124, 130, 148, 154, 157, 158, 163, 170, 170, 172, 183, 192, 206, 214]}, "dispersion_cm-1": {"(ζ, 0, 0)": {"ζ = 0": [0, 0, 0, 55, 60, 63, 70, 71, 72, 80, 82, 95, 104, 109, 110, 117, 123, 129, 144, 146, 154, 155, 168, 168, 168, 187, 189, 204, 215, 241], "ζ = 1/2*": [29, 31, 48, 55, 60, 61, 63, 65, 67, 77, 78, 97, 99, 105, 112, 114, 125, 128, 146, 147, 154, 154, 166, 168, 169, 172, 193, 214, 218, 237], "ζ = 1": [49, 49, 50, 56, 58, 60, 61, 65, 65, 73, 84, 89, 96, 102, 106, 110, 125, 128, 148, 149, 152, 152, 161, 167, 167, 169, 198, 218, 223, 231]}, "(0, ζ, 0)": {"ζ = 0": [0, 0, 0, 56, 60, 62, 70, 70, 71, 80, 82, 94, 106, 109, 110, 117, 121, 129, 142, 150, 154, 155, 161, 168, 168, 187, 197, 204, 215, 239], "ζ = 1/2*": [58, 59, 63, 66, 67, 71, 74, 75, 84, 85, 92, 94, 106, 111, 119, 121, 121, 127, 148, 150, 157, 160, 163, 169, 171, 173, 175, 197, 208, 213], "ζ = 1": [49, 49, 50, 56, 58, 60, 61, 65, 65, 73, 84, 89, 96, 102, 106, 110, 125, 128, 148, 149, 152, 152, 161, 167, 167, 169, 198, 218, 223, 231]}, "(0, 0, ζ)": {"ζ = 0": [0, 0, 0, 55, 60, 64, 70, 71, 71, 80, 82, 94, 104, 110, 111, 117, 121, 130, 144, 150, 154, 155, 168, 168, 168, 176, 196, 204, 215, 242], "ζ = 1/4*": [18, 19, 35, 47, 54, 64, 69, 70, 77, 81, 83, 90, 100, 104, 107, 122, 124, 131, 145, 149, 154, 157, 167, 168, 168, 172, 195, 208, 215, 240], "ζ = 1/2": [34, 35, 36, 40, 64, 64, 65, 70, 75, 79, 83, 90, 93, 104, 104, 123, 129, 130, 145, 149, 154, 161, 163, 168, 168, 170, 195, 211, 215, 239]}}, "density_of_states": {"bin_width_cm-1": 20, "percent_of_modes": [0, 2, 9, 19, 12, 12, 7, 12, 14, 6, 6, 2, 0]}, "mean_frequency_cm-1": 121, "mean_frequency_by_element_cm-1": {"Ba": 87, "Te": 94, "S": 170}, "debye_temperature_of_the_mean_frequency_K": 232, "widest_gap_cm-1": 11, "branch_groups": [{"branches": 18, "range_cm-1": [0, 131], "kinetic_energy_percent": {"Ba": 79, "Te": 16}}, {"branches": 12, "range_cm-1": [142, 242], "kinetic_energy_percent": {"S": 93}}], "zero_point_energy_meV_per_atom": 22.5, "vibrational_free_energy_meV_per_atom": {"50 K": 21, "100 K": 15, "200 K": -11, "298 K": -48, "600 K": -207, "1000 K": -478}, "vibrational_entropy_J_per_K_mol_atoms": {"50 K": 6.3, "100 K": 17.0, "200 K": 31.9, "298 K": 41.4, "600 K": 58.5, "1000 K": 71.2}, "isochoric_heat_capacity_J_per_K_mol_atoms": {"50 K": 11.2, "100 K": 19.2, "200 K": 23.2, "298 K": 24.1, "600 K": 24.7, "1000 K": 24.9}, "isochoric_specific_heat_at_298_K_J_per_g_K": 0.256, "mean_on_site_force_constant_N_per_m": {"Ba": 70, "Te": 74, "S": 56}, "rms_displacement_along_one_axis_at_298_K_Å": {"Ba": 0.103, "Te": 0.103, "S": 0.108}, "rms_displacement_along_one_axis_at_0_K_Å": {"Ba": 0.04, "Te": 0.04, "S": 0.058}, "rms_displacement_by_axis_at_298_K_Å": {"Ba": {"a": 0.103, "b": 0.101, "c": 0.103}, "Te": {"a": 0.103, "b": 0.104, "c": 0.1}, "S": {"a": 0.107, "b": 0.106, "c": 0.108}}}, "ground_state": {"method": "r²SCAN+rVV10", "program": "dft", "energy_above_hull_meV_per_atom": 28, "magnetic_order": "none"}, "notes_on_the_results": {"notes": ["The zone's boundary is listed only where a wave doubles the cell. The softest mode there has 64% of its kinetic energy on Ba and 28% on Te, and moves the atoms mostly along b. Te moves furthest."]}, "run_times": {"this_property": ["r²SCAN+rVV10 single point (10 atoms, 80 k-points): 23 s on 4 vCPUs (AMD EPYC).", "r²SCAN+rVV10 single point, 90 runs: from 6 s (10 atoms, 80 k-points) to 59 s (20 atoms, 40 k-points) on 16 vCPUs, summing to 25 min.", "r²SCAN DFPT permittivity and Born charges with their ground state (10 atoms, 48 k-points, further k-points of its own for the field's response): 28 s on 16 vCPUs (AMD EPYC).", "phonopy, phonon spectrum and thermal properties from given force constants (10 atoms): 3 s on 4 vCPUs (AMD EPYC).", "phonopy, phonon density of states from given force constants (10 atoms): 2 s on 4 vCPUs (AMD EPYC).", "phonopy, phonon dispersion from given force constants (10 atoms): 1 s on 4 vCPUs (AMD EPYC).", "Together these used 6.9 vCPU-hours."]}}